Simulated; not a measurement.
{"series": "Reduction of Ru(VI) with 2 × fluoride, at a net charge of q, to Ru(IV), with a proton for each electron", "what_changes": "the net charge q, by protons", "about": "These values are gathered from the members' own records, and the series may have further members that aren't given here. A pair of members is compared in the methods that have both. The methods disagree on it if two put it in opposite orders, each by more than any stated margin, and it's otherwise too close to tell if one is within that margin. Signs are counted likewise. A percentage is null where the mean size is within the margin. Agreement between methods doesn't show that they're right.", "quantities": [{"quantity": "standard potential against the hydrogen electrode, in V, with 12 outer waters", "methods_and_checks": ["Single points in def2-TZVPD and SMD water, with any CCSD(T) in a local approximation (DLPNO) and near its basis limit, on B3LYP-D4's structures and vibrations of the lowest forms that a learned potential proposed, at 25 °C. Any CCSD(T) has ωB97M-V's outer waters. All methods share their arrangements, which scatter by about 6 kJ/mol a solute, so small differences between members may be chance. Against 76 potentials that were measured, or follow from measured constants, ωB97M-V's values with 12 outer waters were 0.20 V off on average (34% of their mean size), with a mean error of +0.12. The other methods' average misses were: PBE0-D3(BJ) 0.19, r²SCAN-D4 0.31, CCSD(T) 0.08 (on 12). Between like-charged cases that differ only in the ion or the ligand, the 104 changes were off by 35% of their measured mean size, and 96% of the 83 of 0.2 V or more had the right sign. Within one oxidation state, the 46 changes were off by 14% of their measured mean size, and 100% of the 35 of 0.2 V or more had the right sign. The check of ωB97M-V, whose marks were 0.3 V, 50% and 85%, was passed."], "members": [{"member": "q = 0", "note": "[RuO₂F₂(H₂O)₂] + 2 H⁺ + 2 e⁻ ⇌ [RuF₂(OH)₂(H₂O)₂].", "ωB97M-V": 1.57, "PBE0-D3(BJ)": 1.36, "r²SCAN-D4": 0.97}, {"member": "q = −1", "note": "[RuO₂F₂(OH)]⁻ + H₂O + 2 H⁺ + 2 e⁻ ⇌ [RuF₂(OH)₃(H₂O)]⁻.", "ωB97M-V": 1.48, "PBE0-D3(BJ)": 1.2, "r²SCAN-D4": 0.9}], "agreement": {"margin": 0.05, "all methods": {"on_each_member's_sign": {"agree": 2, "disagree": 0}, "on_each_pair's_order": {"agree": 1, "disagree": 0}}, "PBE0-D3(BJ) against ωB97M-V": {"on_each_member's_sign": {"agree": 2, "disagree": 0}, "on_each_pair's_order": {"agree": 1, "disagree": 0}, "mean_difference": -0.245, "mean_absolute_difference_as_percent_of_the_mean_size": 16.1, "mean_absolute_difference_in_changes_between_members_as_percent_of_their_mean_size": 77.8}, "r²SCAN-D4 against ωB97M-V": {"on_each_member's_sign": {"agree": 2, "disagree": 0}, "on_each_pair's_order": {"agree": 1, "disagree": 0}, "mean_difference": -0.59, "mean_absolute_difference_as_percent_of_the_mean_size": 38.7, "mean_absolute_difference_in_changes_between_members_as_percent_of_their_mean_size": 22.2}}}, {"quantity": "standard potential against the hydrogen electrode, in V, with no outer waters", "methods_and_checks": ["Single points in def2-TZVPD and SMD water, with any CCSD(T) in a local approximation (DLPNO) and near its basis limit, on B3LYP-D4's structures and vibrations of the lowest forms that a learned potential proposed, at 25 °C. Each species' form was chosen by ωB97M-V, allowing for outer waters, and so needn't be its lowest without them, or in another method. Against 76 potentials that were measured, or follow from measured constants, ωB97M-V's values with no outer waters were 0.47 V off on average (83% of their mean size), with a mean error of +0.43. The other methods' average misses were: PBE0-D3(BJ) 0.36, r²SCAN-D4 0.27, LC-ωPBE-D3(BJ) 0.44, CCSD(T) 0.29 (on 12). Between like-charged cases that differ only in the ion or the ligand, the 104 changes were off by 29% of their measured mean size, and 99% of the 83 of 0.2 V or more had the right sign. Within one oxidation state, the 46 changes were off by 18% of their measured mean size, and 100% of the 35 of 0.2 V or more had the right sign. The check of ωB97M-V, whose marks were 0.3 V, 50% and 85%, was missed."], "members": [{"member": "q = 0", "note": "[RuO₂F₂(H₂O)] + H₂O + 2 H⁺ + 2 e⁻ ⇌ [RuF₂(OH)₂(H₂O)₂].", "ωB97M-V": 1.52, "PBE0-D3(BJ)": 1.28, "r²SCAN-D4": 0.96, "LC-ωPBE-D3(BJ)": 1.48}, {"member": "q = −1", "note": "[RuO₂F₂(OH)]⁻ + H₂O + 2 H⁺ + 2 e⁻ ⇌ [RuF₂(OH)₃(H₂O)]⁻.", "ωB97M-V": 1.26, "PBE0-D3(BJ)": 1.01, "r²SCAN-D4": 0.67, "LC-ωPBE-D3(BJ)": 1.23}], "agreement": {"margin": 0.05, "all methods": {"on_each_member's_sign": {"agree": 2, "disagree": 0}, "on_each_pair's_order": {"agree": 1, "disagree": 0}}, "PBE0-D3(BJ) against ωB97M-V": {"on_each_member's_sign": {"agree": 2, "disagree": 0}, "on_each_pair's_order": {"agree": 1, "disagree": 0}, "mean_difference": -0.245, "mean_absolute_difference_as_percent_of_the_mean_size": 17.6, "mean_absolute_difference_in_changes_between_members_as_percent_of_their_mean_size": 3.8}, "r²SCAN-D4 against ωB97M-V": {"on_each_member's_sign": {"agree": 2, "disagree": 0}, "on_each_pair's_order": {"agree": 1, "disagree": 0}, "mean_difference": -0.575, "mean_absolute_difference_as_percent_of_the_mean_size": 41.4, "mean_absolute_difference_in_changes_between_members_as_percent_of_their_mean_size": 11.5}, "LC-ωPBE-D3(BJ) against ωB97M-V": {"on_each_member's_sign": {"agree": 2, "disagree": 0}, "on_each_pair's_order": {"agree": 1, "disagree": 0}, "mean_difference": -0.035, "mean_absolute_difference_as_percent_of_the_mean_size": 2.5, "mean_absolute_difference_in_changes_between_members_as_percent_of_their_mean_size": 3.8}}}]}